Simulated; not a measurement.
{"formula": "BeSiP2", "space_group": "I-42d", "property": "point defect", "of": {"defect": "Si on P's site"}, "method": {"name": "HSE06 supercell at one k-point, with the atoms held where r²SCAN left them after a search in PBEsol, and corrected for its size", "program": "VASP 6.6.1, with our DFT code for the band gap and the permittivities, and pydefect 0.10.1 for the correction"}, "notes": ["Charges from +1 to −1 were calculated, in a supercell of 48 atoms whose images lie 9.6 Å apart. There, at one mean-value k-point, away from Γ, VASP relaxed nine defect structures with PBEsol, and then, with r²SCAN, the best at each charge that the defect held. A relaxation stops, often at its first step in the second functional, once it is predicted to gain under 4 meV more in the first or 8 meV in the second, and that gain is counted. One that runs out of steps may have up to 50 meV left. The size correction (after Kumagai and Oba) uses a static permittivity of 9.7 to 10.1 by axis.", "Each charge's spin was chosen at a k-point that splits degenerate levels, and in PBEsol unless another came close there, so a higher one may be the true one. Only the nearest neighbours are listed, so longer bonds may be left out.", "The remaining notes are on the crystal's structure and ground state.", "The gap in r²SCAN is typically 20 to 30% too narrow, by our tests."], "caution": "Some of these results are doubtful; see the notes after them.", "values": {"host_band_gap_eV": 1.87, "stable_charges": [0, -1], "transition_levels": [{"charges": "0/-1", "above_valence_band_eV": 0.79, "below_conduction_band_eV": 1.08}]}, "structure": {"cell": {"a": 5.117, "c": 10.201}, "sites": [["Be", "4a", 0, 0, 0], ["Si", "4b", 0, 0, 0.5], ["P", "8d", 0.2367, 0.25, 0.125]], "relaxed_in": "r²SCAN", "starting_structure": "a calculated one from the Alexandria database"}, "ground_state": {"method": "r²SCAN", "program": "our DFT code", "energy_above_hull_meV_per_atom": 0, "magnetic_order": "none"}, "notes_on_the_results": {"notes": ["VASP then ran HSE06 on four of the defect's structures and on the perfect cell, with the atoms held. Those are the states that were stable in r²SCAN or might become so, and the hybrid hasn't tested any other charge. The valence-band top is the perfect cell's highest level, moved by r²SCAN's step from its k-point to the true top, and the gap of 1.9 eV is HSE06's by our DFT code.", "A carrier is widely spread in the hybrid. In so small a cell its exchange with itself and the size correction then make its level too deep, so that isn't settled.", "A charge of +1 isn't counted, since its last carriers are probably the band's own, which only so small a cell holds near the defect.", "As the Fermi level rises through the gap, the defect's charge seems to go from +1 to 0, then −1. (+1/0) isn't settled, and came out 0.01 eV above the valence-band top and 1.86 eV below the conduction-band bottom. (0/−1) lies 0.79 eV above the valence-band top and 1.08 eV below the conduction-band bottom.", "Counting from the valence-band top, the study from r²SCAN's energies, in the same gap, has (0/−1) at 0.86 eV.", "At a charge of −1, it has 2 Be at 2.20 Å and 2 Si at 2.28 Å, where P had 2 Be at 2.17 Å and 2 Si at 2.25 Å. At a charge of 0, with one unpaired electron and 51% of the atoms' spin on one Si and one Be, it has 2 Be at 2.20 to 2.36 Å and 2 Si at 2.30 Å, where P had 2 Be at 2.17 Å and 2 Si at 2.25 Å. At a charge of +1, with two unpaired electrons, it has 2 Be at 2.29 to 2.35 Å and 2 Si at 2.31 to 2.35 Å, where P had 2 Be at 2.17 Å and 2 Si at 2.25 Å.", "At a charge of +1 a carrier has a wide orbital, which in so small a cell gains up to 0.16 eV too much by exchange with itself, so it may be bound that much less."], "on_the_method": {"known_error": "This sort of defect wasn't checked systematically, but donors' levels deeper than 0.1 eV were 0.3 eV from measured ones on average, and anion vacancies' 0.5 eV."}}, "run_times": {"this_property": ["Our DFT code, r²SCAN single point (8 atoms, 75 k-points): 4 s on 4 vCPUs (Intel Xeon 6975P-C).", "Our DFT code, HSE06 single point with band energies (8 atoms, 147 k-points, bands at 2 k-points): 4.2 min on 16 vCPUs (Intel Xeon).", "Our DFT code, r²SCAN single point with band energies (8 atoms, 147 k-points, bands at 4 k-points): 6 s on 4 vCPUs (Intel Xeon).", "Our DFT code, r²SCAN DFPT Γ-point phonons, permittivity and Born charges with their ground state (8 atoms, 200 k-points, 600-point k-mesh for the density and further k-points of its own for the field's response): 17 s on 16 vCPUs (AMD EPYC).", "pydefect, finite-size charge corrections, 16 runs: 2 to 3 s each on 4 vCPUs (AMD EPYC), summing to 41 s.", "Its runs, timed or not, include those on the perfect crystal, and the semilocal search for the defect's structures."]}}